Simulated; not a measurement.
{"formula": "Ag2B2Se3S", "space_group": "C2", "property": "Seebeck coefficient against doping and temperature", "of": {"carriers": "electrons"}, "method": {"name": "Boltzmann equation at a constant relaxation time, on HSE06's bands with spin–orbit coupling, as our own script fitted them to its levels and r²SCAN's", "program": "The DFT code and BoltzTraP2 26.3.1", "known_error": "In our only tests with gaps over 1 eV in r²SCAN, on three oxides and TiCoSb, whose gaps reach 2.2 eV, it fell short of all 14 measured coefficients, typically by a third."}, "notes": ["BoltzTraP2 interpolated the bands from 470 k-points that symmetry leaves distinct, and misses further points near the edges by about 3 meV.", "Each mass is that of one parabolic band with as many electrons and the same conductivity or Seebeck coefficient.", "The values without an axis are for grains of all orientations side by side. In so low a symmetry the axes are the conductivity's principal ones, which are found anew at each doping and temperature.", "While one sign of carrier conducts, the coefficient depends on how the relaxation time changes with energy, and not on its length. The second set of values has scattering in proportion to the density of states, which in doped crystals missed measurements by more, nearly always falling short, and sometimes had the wrong sign.", "Doping only moves the Fermi level in the static crystal's bands, which is crude at 10²¹ per cm³. Phonon drag and polarons are left out, and whether the crystal can be so doped or so heated isn't calculated.", "The remaining notes are on the crystal's structure and ground state.", "r²SCAN puts Cu's and Ag's filled d levels too high, so such a compound's gap is typically 0.6 to 1.1 eV too narrow, and can close."], "caution": "Some of these results are doubtful; see the notes after them.", "structure": {"cell": {"a": 10.327, "b": 5.816, "c": 5.63, "beta": 120.14}, "sites": [["Ag", "4c", 0.1112, 0, 0.8799], ["B", "4c", 0.1215, 0.4686, 0.3835], ["Se", "2a", 0, 0.6316, 0], ["Se", "4c", 0.2601, 0.2323, 0.3364], ["S", "2b", 0, 0.3084, 0.5]], "relaxed_in": "r²SCAN", "starting_structure": "a guess, made by putting other elements into a known structure and scaling its cell"}, "values": {"net_doping_per_cm3": [1e+18, 1e+19, 1e+20, 1e+21], "seebeck_coefficient_microvolt_per_K": {"300 K": [-346, -164, -49, null], "600 K": [-441, -249, -97, null], "900 K": [-506, -312, -150, null]}, "seebeck_coefficient_with_scattering_by_density_of_states_microvolt_per_K": {"300 K": [-294, -119, -24, null], "600 K": [-384, -194, -50, null], "900 K": [-437, -243, -76, null]}, "seebeck_coefficient_by_axis_microvolt_per_K": {"best conducting": {"300 K": [-346, -163, -50, null], "600 K": [-442, -250, -100, null], "900 K": [-507, -313, -150, null]}, "second": {"300 K": [-348, -164, -48, null], "600 K": [-441, -249, -96, null], "900 K": [-506, -312, -151, null]}, "third": {"300 K": [-347, -164, -48, null], "600 K": [-440, -248, -96, null], "900 K": [-505, -310, -149, null]}}, "conductivity_over_relaxation_time_1e18_per_ohm_m_s": {"300 K": [0.086, 0.84, 7.2, null], "600 K": [0.08, 0.79, 7.1, null], "900 K": [0.075, 0.74, 6.8, null]}, "conductivity_over_relaxation_time_by_axis_1e18_per_ohm_m_s": {"best conducting": {"300 K": [0.11, 1.1, 9.5, null], "600 K": [0.1, 1.0, 9.3, null], "900 K": [0.098, 0.97, 8.9, null]}, "second": {"300 K": [0.076, 0.75, 6.4, null], "600 K": [0.071, 0.7, 6.2, null], "900 K": [0.066, 0.66, 6.0, null]}, "third": {"300 K": [0.069, 0.68, 5.8, null], "600 K": [0.064, 0.63, 5.6, null], "900 K": [0.06, 0.59, 5.3, null]}}, "fermi_level_above_the_conduction_band_bottom_eV": {"300 K": [-0.04, 0.04, 0.22, null], "600 K": [-0.13, 0.0, 0.21, null], "900 K": [-0.26, -0.07, 0.18, null]}, "conductivity_mass_in_electron_masses": {"300 K": [0.33, 0.34, 0.39, null], "600 K": [0.35, 0.36, 0.4, null], "900 K": [0.38, 0.38, 0.42, null]}, "seebeck_mass_in_electron_masses": {"300 K": [0.32, 0.32, 0.35, null], "600 K": [0.33, 0.34, 0.38, null], "900 K": [0.37, 0.37, 0.44, null]}, "highest_power_factor_over_relaxation_time_1e10_W_per_m_K2_s": {"300 K": 4.6, "600 K": 19, "900 K": 40}, "doping_at_that_power_factor_per_cm3": {"300 K": 5e+20, "600 K": 5e+20, "900 K": 7e+20}, "seebeck_coefficient_at_that_power_factor_microvolt_per_K": {"300 K": -40, "600 K": -77, "900 K": -105}, "with_a_coefficient_of_at_least_100_microvolt_per_K": {"highest_power_factor_over_relaxation_time_1e10_W_per_m_K2_s": {"300 K": 2.3, "600 K": 6.7}, "doping_at_that_power_factor_per_cm3": {"300 K": 2e+19, "600 K": 7e+19}, "seebeck_coefficient_at_that_power_factor_microvolt_per_K": {"300 K": -128, "600 K": -116}}, "gap_of_these_bands_eV": 2.53}, "ground_state": {"method": "r²SCAN", "program": "dft", "energy_above_hull_meV_per_atom": 64, "magnetic_order": "none"}, "notes_on_the_results": {"notes": ["The bands are r²SCAN's, corrected by a fit to HSE06's own levels at 48 k-points. Near the edges the fit misses a point that is left out of it by about 4 meV, on average.", "The bands have a gap of 2.53 eV, against a gap of 2.04 eV in r²SCAN with spin–orbit coupling.", "Within 0.3 eV of their bottom, the conduction bands have minima at Γ (one valley).", "A null Seebeck coefficient at one doping is where the Fermi level would lie over 0.5 eV beyond the gap, which wasn't calculated.", "The highest power factor is sought among the dopings of 10¹⁷ to 10²¹ per cm³ that give the coefficient the carriers' own sign, and leave the Fermi level within 0.5 eV of the gap. At 300, 600 and 900 K it is still rising at one of those limits. At 300 and 600 K its coefficient is under 100 μV/K in size, so the carriers' own conduction of heat would leave a poor thermoelectric.", "The remaining notes are on the crystal's structure and ground state.", "The crystal's relaxation moved far from the starting structure."]}, "run_times": {"this_property": ["r²SCAN+SOC single point with band energies, 7 runs (8 atoms, 4×4×4 k-mesh): from 9 s (bands at 9 k-points) to 31 s (bands at 144 k-points) on 16 vCPUs (AMD EPYC), summing to 2.5 min.", "Gaussian-process model of a hybrid's correction to the bands, 3 runs: 2 to 4 s each on 4 vCPUs, summing to 9 s.", "HSE06+SOC single point with band energies, 2 runs (8 atoms, 3×3×3 k-mesh, light settings): 84 s (bands at 17 k-points) and 1.7 min (bands at 21 k-points) on 16 vCPUs (AMD EPYC).", "BoltzTraP2, band interpolation and Boltzmann transport (8 atoms, 10 bands, 470 irreducible k-points): 10 s on 4 vCPUs (AMD EPYC).", "BoltzTraP2, band interpolation and search for valleys (8 atoms, 10 bands, 470 irreducible k-points): 7 s on 4 vCPUs (AMD EPYC).", "Together these used 91 vCPU-minutes."]}}